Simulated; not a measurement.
{"formula": "AgCrO4", "space_group": "Cmcm", "property": "infrared spectrum", "method": {"name": "PBEsol+U (U = 5 eV on Ag and 2.8 eV on Cr), from the harmonic vibrations at Γ and the Born charges", "program": "dft", "known_error": "In our tests of r²SCAN on 200 measured infrared and Raman lines of 41 crystals, half of the frequencies were within 1.6% and nine in ten within 7%, soft ones worst, but no intensity was compared with a measurement; none of those tests was on a magnet or was in PBEsol+U."}, "notes": ["By symmetry, the optical modes are 5Ag + 4B1g + 2B2g + 4B3g, seen in Raman spectra alone; 5B1u + 6B2u + 4B3u, seen in infrared spectra alone; and 3Au, seen in neither.", "Only a few kinds of bond are examined in naming a mode's motion, so it may also stretch others.", "The lines are at their harmonic, transverse frequencies, and a negative one is imaginary. Stability away from Γ wasn't calculated. Intensities are areas, averaged over directions and for a mole of the formula as it's written. A relative one has the largest as 100, and is null where symmetry forbids the line. Brackets give the direction of the field that is absorbed. Only the main shares of the kinetic energy are given.", "HSE06, or a U, can also open a gap in a crystal that is really a metal, and an insulator's response then doesn't apply to it.", "The remaining notes are on the crystal's structure and ground state.", "Without a U, r²SCAN can turn an insulating oxide or halide with moments into a metal.", "r²SCAN can give a metal moments that are too large, or that the real one lacks, and can choose the wrong order."], "caution": "Some of these results are doubtful; see the notes after them.", "values": {"infrared_active_lines": 15, "strongest_line_cm-1": null}, "structure": {"cell": {"a": 5.709, "b": 8.33, "c": 7.055}, "sites": [["Ag", "4a", 0, 0, 0], ["Cr", "4c", 0, 0.3509, 0.25], ["O", "8f", 0, 0.2419, 0.0561], ["O", "8g", 0.2381, 0.4646, 0.25]], "relaxed_in": "r²SCAN", "starting_structure": "a calculated one from the Materials Project"}, "ground_state": {"method": "r²SCAN", "program": "dft", "energy_above_hull_meV_per_atom": 53, "magnetic_order": "antiferromagnetic"}, "notes_on_the_results": {"notes": ["In r²SCAN the gap is under 0.3 eV, so the crystal was relaxed again in PBEsol+U, with a U of 5 eV on Ag and 2.8 eV on Cr. These results are for that crystal, and the structure that is given is the one from which it began. The new cell is 2.5% larger, and its gap on the k-mesh is 0.14 eV. In PBEsol+U the gap is only 0.13 eV, under the 0.3 eV that we ask of an infrared spectrum. So the spectrum's numbers are only as calculated, and the instability is unsure too. None but the number of lines counts as a value.", "The Born charges, as means over directions and each element's atoms, are 2.48 for Ag, 4.89 for Cr and −1.84 for O. A line's dipole needn't follow from the mean Born charges, since their principal values run from −5.11 to −0.03 for O.", "An imaginary frequency means that in PBEsol+U the crystal would distort along that vibration. Moving the atoms along the vibration at 144i cm⁻¹ would lower the space group to P2_1/m.", "The crystal has no gap in r²SCAN, and a separate run found one of 1.19 eV in HSE06."]}, "run_times": {"this_property": ["r²SCAN+U single point (24 atoms, 36 k-points, spin-polarised): 36 s on 4 vCPUs (Intel Xeon).", "r²SCAN+U single point (24 atoms, 280 k-points, spin-polarised): 70 s on 16 vCPUs (Intel Xeon).", "r²SCAN+U relaxation (24 atoms, 120 k-points, spin-polarised, 3 steps): 33 s on 16 vCPUs (Intel Xeon).", "PBEsol+U single point, 4 runs (24 atoms, spin-polarised): from 14 s (16 k-points, light settings) to 27 s (36 k-points) on 4 vCPUs (Intel Xeon), summing to 81 s.", "PBEsol+U single point, 2 runs (24 atoms, spin-polarised): 16 s (120 k-points) and 22 s (128 k-points) on 16 vCPUs (Intel Xeon).", "PBEsol+U search for the lowest filling of the orbitals, 2 runs (24 atoms, 8 k-points, spin-polarised, light settings): 8 to 9 s each on 4 vCPUs (Intel Xeon).", "PBEsol+U relaxation (24 atoms, 60 k-points, spin-polarised, 8 steps): 25 s on 16 vCPUs (Intel Xeon).", "PBEsol+U single point with band energies, 2 runs (24 atoms, 120 k-points, spin-polarised): 28 s (bands at 91 k-points) and 33 s (bands at 22 k-points) on 16 vCPUs (Intel Xeon).", "PBEsol+U DFPT Γ-point phonons, permittivity and Born charges with their ground state (24 atoms, 120 k-points, 480-point k-mesh for the field's response in a reduced basis, spin-polarised): 88 min on 32 vCPUs (Intel Xeon).", "Together these used 48 vCPU-hours."]}}